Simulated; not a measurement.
{"formula": "Na3Ce3PaS8", "space_group": "R-3m", "property": "effective masses", "method": {"name": "r²SCAN+rVV10 without spin–orbit coupling or phonons, as the bare bands' conductivity masses, averaged over each edge's carriers at 300 K", "program": "The DFT code and BoltzTraP2 26.3.1"}, "notes": ["A carrier's mass is the harmonic mean over directions.", "The distance to the next band is the least at one k-point, among the states within 0.1 eV of the edge.", "A density-of-states mass is that of one band with both spins which would hold as many carriers.", "The moments are held in their order, which a real crystal may have lost at 300 K. Another order, even of nearly the same energy, can halve or double a heavy mass.", "Values are capped at 50 mₑ. A heavier mass is only rough, and the interpolation's noise can make it far too light.", "In reality an actinide's 5f bands are much changed by spin–orbit coupling and by correlation, which are left out, so the figures for any edge that is made of them are only a rough guide.", "Coordinates of k are in the reciprocal axes of the conventional cell.", "The remaining notes are on the crystal's structure and ground state.", "Few compounds of Pa have been made, so a missing competing phase is likelier than usual.", "r²SCAN leaves the 4f electron of trivalent Ce at the Fermi level, which can make an insulator a metal. A partly filled 4f shell has several states in r²SCAN, and a calculation can end in one that is up to 0.1 eV per atom above the lowest.", "A partly filled 5f shell has several states in r²SCAN, and a calculation can end in one that is up to 0.1 eV per atom above the lowest, with another gap and another ranking of the magnetic orders.", "r²SCAN puts the filled 5f levels of protactinium too high and the empty ones too low, so the real gap may be much wider than r²SCAN's.", "With spin–orbit coupling a gap in r²SCAN+rVV10 is usually too narrow, so it needn't be nearer the real one than the gap without.", "r²SCAN+rVV10 can choose the wrong magnetic order, or give one to a crystal that really has none."], "caution": "Some of these results are doubtful; see the notes after them.", "values": {"electron_mass_mₑ": 5.2, "electron_masses_by_direction_mₑ": {"in the ab plane": 8.1, "along c": 3.0}, "electron_density_of_states_mass_mₑ": 2.1, "effective_density_of_conduction_states_at_300_K_per_cm3": 7.5e+19, "conduction_bottom_at": "Γ", "distance_to_the_next_conduction_band_of_its_spin_eV": 0.02, "distance_to_the_conduction_bottom_of_the_other_spin_eV": 0.23, "hole_mass_mₑ": 27, "hole_masses_by_direction_mₑ": {"in the ab plane": 19, "along c": "over 50"}, "hole_density_of_states_mass_mₑ": 7.6, "effective_density_of_valence_states_at_300_K_per_cm3": 5.2e+20, "valence_top_at": "zone-boundary point k = (0, 0, 1.5)", "distance_to_the_next_valence_band_of_its_spin_eV": 0.28, "distance_to_the_valence_top_of_the_other_spin_eV": 2.36}, "structure": {"cell": {"a": 8.306, "c": 19.519}, "sites": [["Na", "9d", 0.5, 0, 0.5], ["Ce", "9e", 0.5, 0, 0], ["Pa", "3a", 0, 0, 0], ["S", "6c", 0, 0, 0.2544], ["S", "18h", 0.1596, 0.8404, 0.0763]], "relaxed_in": "r²SCAN+rVV10", "starting_structure": "a calculated one from the Alexandria database"}, "ground_state": {"method": "r²SCAN+rVV10", "program": "dft", "energy_above_hull_meV_per_atom": 41, "magnetic_order": "ferromagnetic", "kind_of_order_is_decided_in_this_method": false}, "notes_on_the_results": {"notes": ["The valence band comes within 0.02 eV of its top at Γ too.", "Holes, whose edge lies at the zone-boundary point k = (0, 0, 1.5): 19.2 mₑ in the ab plane and 170 along c, with a harmonic mean of 27.3. Their band comes within 0.02 eV of that edge at Γ, where the gap counts as direct. Their density-of-states mass, that of one band with both spins which would hold as many carriers as all their valleys do, is 7.58 mₑ. At the edge's own wavevector, the next band of its spin lies 0.34 eV lower. Among the states within 0.1 eV of the edge, that vertical distance falls to about 0.28 eV. The other spin's edge lies about 2.36 eV lower.", "The gap of these bands, 0.43 eV, is well under HSE06's, 1.61, so their edges may be other states than the real ones, or have other shapes.", "The conduction band may be cerium's 4f, which r²SCAN misplaces.", "The remaining notes are on the crystal's structure and ground state.", "The ground state's moments on protactinium are the spins alone, without the orbital moments that spin–orbit coupling brings. The real moments on protactinium, and their order, may be quite different, or they may vanish.", "The magnetic order is undecided, since the runs disagree on how the lowest states rank.", "The magnetic order is in doubt, since the runs that ranked the orders may have filled the orbitals differently."], "on_the_method": {"known_error": "We have no test on magnets or on bands as narrow as its electrons' and holes', whose masses depend strongly on the functional, and whose real carriers often hop as small polarons."}}, "run_times": {"this_property": ["r²SCAN+rVV10 single point with band energies, 5 runs (15 atoms, 98 k-points, spin-polarised): from 5.2 min to 7.2 min (both of those: bands at 320 k-points) on 16 vCPUs (Intel Xeon), summing to 29 min.", "BoltzTraP2, band interpolation and Boltzmann transport (15 atoms, 19 bands, 110 irreducible k-points): 4 s on 4 vCPUs (AMD EPYC).", "Together these used 7.8 vCPU-hours."]}}